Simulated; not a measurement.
{"formula": "Ag2MnSbSe4", "space_group": "Pmn2_1", "property": "magnetic ground state among collinear orders", "method": {"name": "r²SCAN+rVV10", "program": "dft", "known_error": "On metals of V to Ni other than oxides and halides in our tests, it told rightly whether a magnet has a net moment or is an antiferromagnet in 82 of 96, made strong magnets' net moments 14% too large on average, and gave moments to 13 of 22 that have no magnetic order. Its competing phases and elements may have used any of our builds. Put on one zero, their energies agreed within 0.13 meV per atom in nine of ten, but about one magnetic run in fifty ended in another state."}, "notes": ["The moments are spins alone, and a site's is that within a sphere whose radius is about 0.4 of its atom's shortest bond.", "A label such as Se1 counts that element's sites, in the structure's order.", "The values with spin–orbit coupling rest on a further run, with no atom moved and the spins started along c. All the others leave it out.", "The polarisation is averaged over about 0.1 eV.", "Moments that are too large can reverse the polarisation's sign, as they do in iron.", "In our tests, without rVV10, r²SCAN made most magnetic metals' net moments too large, a few by over half. A weak moment can be several times too large, and even a large one may not be real."], "caution": "Some of these results are doubtful; see the notes after them.", "structure": {"cell": {"a": 8.571, "b": 7.302, "c": 6.894}, "sites": [["Ag", "4b", 0.2493, 0.1861, 0], ["Mn", "2a", 0, 0.332, 0.5081], ["Sb", "2a", 0, 0.6841, 0.0139], ["Se", "2a", 0, 0.3496, 0.1436], ["Se", "2a", 0, 0.6512, 0.6351], ["Se", "4b", 0.2289, 0.1574, 0.6227]], "relaxed_in": "r²SCAN+rVV10", "starting_structure": "a calculated one from the Alexandria database"}, "values": {"magnetic_order": "ferromagnetic", "kind_of_order_is_decided_in_this_method": true, "net_moment_μB_per_formula_unit": 4.06, "magnetisation_T": 0.22, "site_moments_μB": {"Mn": 4.08, "Sb": -0.03, "Se1": -0.05, "Se2": -0.05, "Se3": -0.11}, "spin_polarisation_at_fermi_level_percent": 11, "with_spin_orbit": {"sizes_of_spin_moments_μB": {"Mn": 4.08}, "net_spin_moment_μB_per_formula_unit": 4.09}, "without_it_on_the_same_k_points": {"sizes_of_spin_moments_μB": {"Mn": 4.08}, "net_spin_moment_μB_per_formula_unit": 4.09}, "list_of_orders": [{"order": "parallel spins", "energy_meV_per_magnetic_atom": 0}, {"order": "spins opposed in none of the Mn–Mn pairs at 6.02 Å, none at 6.89 Å and all at 7.30 Å", "energy_meV_per_magnetic_atom": 21}, {"order": "spins opposed in 1/4 of the Mn–Mn pairs at 6.02 Å, half at 6.89 Å and none at 7.30 Å", "energy_meV_per_magnetic_atom": 29}, {"order": "spins opposed in half of the Mn–Mn pairs at 6.02 Å, none at 6.89 Å and none at 7.30 Å", "energy_meV_per_magnetic_atom": 29}, {"order": "spins opposed in all of the Mn–Mn pairs at 6.02 Å, none at 6.89 Å and none at 7.30 Å", "energy_meV_per_magnetic_atom": 63}]}, "ground_state": {"method": "r²SCAN+rVV10", "program": "dft", "energy_above_hull_meV_per_atom": 106}, "notes_on_the_results": {"notes": ["By their coarse meshes of k-points, the list's energies can be several meV off.", "This is the lowest state found from nine collinear starts. The list's distances and energies, per Mn, are from rougher runs with fewer k-points, on the structure relaxed from parallel spins. With the full k-points, and relaxed only where that promised a gain, the best other state lies 22 meV per Mn higher. The list leaves out further states, from +30 up.", "It isn't a half-metal: the minority spin has a gap of 1.11 eV, but the Fermi level lies 0.05 eV below it.", "The ground state's bands, in r²SCAN+rVV10, touch or overlap only slightly, and that functional can close a real gap."]}}